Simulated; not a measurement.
{"formula": "PdPt2Bi2", "space_group": "R-3m", "property": "orbital make-up of the electronic states", "method": {"name": "r²SCAN, with Löwdin's projections of the states", "program": "our DFT code", "known_error": "In our tests on 61 crystals, our DFT code and VASP agreed within 0.05 eV on a centre and 1 point on a share nine times in ten, but another choice of orbitals often changes a share by 10 to 60% of itself, and typically moves a centre by 0.1 eV, or by 0.3 for an early metal's d and 0.7 for a metal's p."}, "notes": ["Our DFT code projects the states on free atoms' orbitals, made orthogonal by Löwdin's method, and our own script averages over energy, so counts and shares are approximate.", "A shell's centre is the mean energy of the middle 80% of its filled states, over all its element's atoms, and its marks are the means around their 10% and 90% points. Its count includes its share of the bonds, so a formally empty shell has one too.", "Energies are from the Fermi level, and states are counted down to −12 eV, or −17 for Bi 6s and Bi 6p. A shell may have gaps between its marks, so its centre is a mean and needn't be a level. Weight in a distant band can pull a mark far out, and the centre too.", "Densities of states are of both spins, and are converged to about 5%, except beside narrow peaks and in dips. Those at the Fermi level are averaged over about 0.1 eV, so beside a steep edge they take in its tail.", "The rest of the states lies in shells that aren't named, such as most elements' outer s, or in no orbital, as between the atoms. Most metals' empty p shells aren't projected on, so their neighbours' counts and shares take in part of that weight.", "These states are calculated without spin–orbit coupling, which would split Bi 6p and Pt 5d."], "structure": {"cell": {"a": 4.199, "c": 21}, "sites": [["Pd", "3a", 0, 0, 0], ["Pt", "6c", 0, 0, 0.1352], ["Bi", "6c", 0, 0, 0.4081]], "relaxed_in": "r²SCAN", "starting_structure": "a calculated one from the Alexandria database"}, "values": {"filled_shells": {"Pd 4d": {"electrons_per_atom": 9.4, "centre_eV": -2.94, "lower_mark_eV": -4.6, "upper_mark_eV": -1.5}, "Pt 5d": {"electrons_per_atom": 9.1, "centre_eV": -3.16, "lower_mark_eV": -5.0, "upper_mark_eV": -1.3}, "Bi 6s": {"electrons_per_atom": 1.8, "centre_eV": -11.18, "lower_mark_eV": -12.3, "upper_mark_eV": -4.4}, "Bi 6p": {"electrons_per_atom": 3.1, "centre_eV": -3.66, "lower_mark_eV": -6.0, "upper_mark_eV": -0.7}}, "states_at_the_fermi_level_per_eV_per_atom": 0.38, "mean_states_per_eV_per_atom_in_ranges_from_the_fermi_level": {"−1.5 to 0 eV": 0.62, "−0.3 to 0 eV": 0.4, "0 to 0.3 eV": 0.4, "0 to 1.5 eV": 0.39}, "shares_at_the_fermi_level_percent": {"Bi 6p": 46, "Pt 5d": 27, "Pd 4d": 11, "Bi 6s": 4, "the rest": 12}, "states_at_the_fermi_level_per_eV_per_atom_of_its_element": {"Pd 4d": 0.21, "Pt 5d": 0.26, "Bi 6s": 0.04, "Bi 6p": 0.43}}, "ground_state": {"method": "r²SCAN", "program": "our DFT code", "energy_above_hull_meV_per_atom": 14, "magnetic_order": "none"}, "notes_on_the_results": {"notes": ["Within 1.5 eV of the Fermi level the density of states, per eV and atom and averaged over about 0.1 eV, is highest (1.32) at the lower end of that range. Within 1.5 eV of the Fermi level it is lowest (0.32) at +1.35 eV."]}, "run_times": {"this_property": ["Our DFT code, r²SCAN single point with density of states (5 atoms, 10×10×10 k-mesh, 18×18×18 k-mesh for the density of states): 17 s on 16 vCPUs (AMD EPYC)."]}}